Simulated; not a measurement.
{"formula": "CdS2", "space_group": "Pa-3", "property": "point defect", "of": {"defect": "P on S's site"}, "method": {"name": "DD-RSH-CAM supercell at one k-point, with the atoms held where r²SCAN left them after a search in PBEsol, and corrected for its size", "program": "VASP 6.6.1, with our DFT code for the band gap and the permittivities, and pydefect 0.10.1 for the correction", "known_error": "Four deep acceptors' levels were 0.4 to 1.2 eV deeper than measured."}, "notes": ["Charges from +1 to −1 were calculated, in a supercell of 48 atoms whose images lie 11.0 Å apart. There, at one mean-value k-point, away from Γ, VASP relaxed ten defect structures with PBEsol, and then, with r²SCAN, the best at each charge that the defect held. A relaxation stops, often at its first step in the second functional, once it is predicted to gain under 4 meV more in the first or 8 meV in the second, and that gain is counted. One that runs out of steps may have up to 50 meV left. The size correction (after Kumagai and Oba) uses a static permittivity of 13.0.", "The remaining notes are on the crystal's structure and ground state.", "The gap in r²SCAN is typically 20 to 30% too narrow, by our tests."], "caution": "Some of these results are doubtful; see the notes after them.", "values": {"stable_charges": null, "transition_levels": null}, "structure": {"cell": {"a": 6.346}, "sites": [["Cd", "4a", 0, 0, 0], ["S", "8c", 0.4054, 0.4054, 0.4054]], "relaxed_in": "r²SCAN", "starting_structure": "a calculated one from the Materials Project"}, "ground_state": {"method": "r²SCAN", "program": "our DFT code", "energy_above_hull_meV_per_atom": 51, "magnetic_order": "none"}, "notes_on_the_results": {"notes": ["VASP then ran DD-RSH-CAM on three of the defect's structures and on the perfect cell, with the atoms held. Those are the states that were stable in r²SCAN or might become so, and the hybrid hasn't tested any other charge. The valence-band top is the perfect cell's highest level, moved by r²SCAN's step from its k-point to the true top, and the gap of 2.6 eV is DD-RSH-CAM's by our DFT code. DD-RSH-CAM's share of exact exchange falls from 100% at short range to 15% at long range, which is the inverse of the crystal's electronic permittivity, and is half way between at 0.4 Å.", "Its levels in DD-RSH-CAM aren't settled, since at a charge of 0 a carrier has a wide orbital, which in so small a cell gains up to 0.3 eV too much by exchange with itself.", "Counting from the valence-band top, the study from r²SCAN's energies, in HSE06's gap of 2.2 eV, has (0/−1) not settled.", "These further numbers aren't settled. By DD-RSH-CAM's own states, at +1, 0 and −1, (0/−1) lies 0.65 eV above the valence-band top. The energy of so spread a hole depends on the cell. At its one k-point, the perfect crystal's highest filled level lies 0.04 eV below the valence-band top, and the hole gains up to 0.27 eV by exchange with itself."]}, "run_times": {"this_property": ["Our DFT code, r²SCAN DFPT permittivity and Born charges with their ground state (12 atoms, 54 k-points, further k-points of its own for the field's response): 13 s on 16 vCPUs (AMD EPYC).", "Our DFT code, RPA@r²SCAN dielectric matrix at one q-point with its ground state (12 atoms, 4 k-points, 1,066 empty bands, 150 eV screening cutoff): 35 s on 16 vCPUs (Intel Xeon).", "Our DFT code, DD-RSH-CAM single point (12 atoms, 54 k-points): 24 s on 16 vCPUs (AMD EPYC).", "Our DFT code, DD-RSH-CAM's screened stand-in single point with band energies (12 atoms, 54 k-points, bands at 2 k-points): 37 s on 16 vCPUs (AMD EPYC).", "Our DFT code, r²SCAN single point (12 atoms, 54 k-points): 6 s on 4 vCPUs (Intel Xeon).", "Our DFT code, HSE06 single point with band energies (12 atoms, 54 k-points, bands at 2 k-points): 40 s on 16 vCPUs (AMD EPYC).", "Our DFT code, r²SCAN single point with band energies (12 atoms, 5×5×5 k-mesh, bands at 4 k-points): 6 s on 4 vCPUs (AMD EPYC).", "Our DFT code, r²SCAN DFPT Γ-point phonons, permittivity and Born charges with their ground state (12 atoms, 54 k-points, further k-points of its own for the field's response): 17 s on 16 vCPUs (AMD EPYC).", "pydefect, finite-size charge corrections, 11 runs: 2 to 3 s each on 4 vCPUs (AMD EPYC), summing to 31 s.", "Its runs, timed or not, include those on the perfect crystal, and the semilocal search for the defect's structures."]}}